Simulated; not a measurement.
{"property": "XPS core-level shifts at a defect", "host": "α-Al₂O₃", "formula": "Al2O3", "space_group": "R-3c", "defect": "Cl on a site of O next to Cl on a site of O", "symbol": "Cl_O–Cl_O(0)", "charge": 0, "series": ["Core-level shifts of Cl in α-Al₂O₃", "Core-level shifts of the host's atoms around a guest on a site of O next to Cl on a site of O in α-Al₂O₃"], "method": "Every value is calculated by DFT, and not measured, in the plane-wave PAW program VASP 6.6.1. The cell has 190 sites, on a lattice from r²SCAN in our DFT code, with one mean-value k-point, a cutoff of 410 eV and the PAW files Al_GW, Cl_GW and O. The start is the lowest state of this charge in an earlier search of many sites, shapes and spins, in r²SCAN and HSE06. Its relaxation is in the meta-GGA r²SCAN, as a closed shell. That state's bonds, charges and core levels are used to choose at most three atoms, within 5.5 Å of the defect. On that structure, r²SCAN, the screened hybrid HSE06 and the GGA PBEsol give each one's binding energy as the difference of two total energies (ΔSCF), without and with a whole core hole. Its electron leaves the cell, the valence electrons relax, and the atoms and the other core electrons are held. The hole has no spin, and there is no spin–orbit coupling. Such an energy holds a constant of the PAW file, so only its shift is given, from a reference in the same supercell. Our own code aligns each cell with the perfect one by its far atoms' core levels, and takes out the potential of a charged defect's images, as Kumagai and Oba's point charges (Phys. Rev. B 89, 195205) in the crystal's calculated static permittivity. Bader charges are from critic2, with the smooth valence density summed in the whole density's basins, so they can differ from all-electron ones. The warm-ups start from neutral atoms' density, which in a charged cell draws a harmless warning from VASP's mixer (BRMIX).", "definitions": "A positive shift is to a higher binding energy. It's that between two peaks of one sample, with one Fermi level, in the limit of few defects. A defect that moves the Fermi level also moves all the peaks together, which isn't counted. A charged defect's own potential is counted, with no screening by free carriers or by a nearby defect of the other sign. The initial-state part is from the Kohn–Sham core level in the ground state, and the screening part is the rest, which is negative where the electrons screen the hole better than at the reference. The final state is the one that an SCF with a closed shell reached, and there are no satellites, widths or intensities. Few atoms lie beside a dilute defect, so a shift doesn't show that its peak could be seen. A small v is a vacancy.", "lab_check": "This method missed its lab check, whose mark was a mean miss of 25%. On 36 shifts of a host's atom with one or two known bonds changed, r²SCAN's mean miss was 0.63 eV, or 56% of the measured shifts' mean size (59% in HSE06 and 52% in PBEsol). Of the 34 that were measured at 0.3 eV or more, it gave 33 the right sign and 1 almost no shift, but it gave the smaller shift of Si–H in silicon the wrong sign. All are lines of O, C, Si, Ge or As, so no metal's line was checked, and none was measured at a lone defect in a bulk crystal. They are of the same bond at a surface, at an interface or in a film, where its strain, screening and charge differ. Our shift was too large in 13 of the 14 where our defect was charged (mostly O–H), and too small in 15 of the 22 where it was neutral. On 6 shifts between two forms of a guest, mostly in heavily doped or implanted samples, r²SCAN's mean miss was 2.55 eV (89%), with every sign right. Most of that miss is from two shifts in SiO₂ between forms of opposite charge, which it made about 2.5 times too large.", "known_error": "In our tests in r²SCAN, a cell about twice as large moved 35 shifts at 16 charged defects by a mean 0.02 eV (1.5% of their mean size) and at most 0.08, and 12 shifts at 6 neutral ones by a mean 0.04 eV (6%) and at most 0.15, at a deep defect in silicon. A cutoff of 600 eV with harder PAW files for the light elements moved 20 shifts by a mean 0.01 eV (0.7%). Like atoms' core levels in the perfect cells differ by up to 0.04 eV, and mostly by under 0.01, so a shift of under 0.1 eV means little. Searching 61 defects again, with three times the random moves, found a lower state at 7 of their 183 stable charges (4%).", "notes": ["In r²SCAN 0.77 electrons lie in Bader basins with no nucleus, in the vacancy or in bonds, and no atom's charge counts them.", "In our tests on a few gas molecules, the frozen core of this PAW file for Al put two Al 2p shifts a mean 0.15 eV (12%) off all-electron ΔSCF's in PySCF."], "lines": [{"line": "Cl 2p", "atom": "Cl2", "which": "the defect's own Cl", "neighbours_in_r²SCAN": "3 Al at 2.12 to 2.30 Å, 1 Cl at 2.66 Å and 4 O at 2.67 to 2.72 Å", "Bader_charge_in_r²SCAN_e": -0.87, "against": "the line of Cl_O(+1) in the same crystal", "shift_eV": {"r²SCAN": -1.12, "HSE06": -1.11, "PBEsol": -1.08}, "agreement_between_methods": "The three methods agree on the sign. They span 0.04 eV, or 4% of their mean size.", "parts_in_r²SCAN_eV": {"initial_state": -1.07, "screening": -0.05}, "alignment_and_images_included_in_r²SCAN_eV": -0.24, "reference_sites_in_r²SCAN": [{"neighbours": "4 Al at 2.13 to 2.26 Å and 8 O at 2.66 to 2.76 Å", "Bader_charge_e": -0.91}]}, {"line": "Al 2p", "atom": "Al12", "which": "the Al whose bonds the defect changes most, or one of several such, which is on or near a site of its own, 2.3 Å from the nearest part of the defect", "neighbours_in_r²SCAN": "4 O at 1.78 to 1.93 Å and 2 Cl at 2.28 to 2.30 Å", "Bader_charge_in_r²SCAN_e": 2.49, "against": "the line of Al in the perfect crystal", "note": "With the hole the lowest empty level lies only 0.14 eV in r²SCAN and 0.15 eV in PBEsol above the highest filled one, at this k-point, and the far atoms feel only part of the charge that they do of a hole in the perfect crystal (69% in PBEsol). So some charge may have fallen towards that hole, or another final state may lie close by, and this shift is less sure.", "shift_eV": {"r²SCAN": 0.18, "HSE06": 0.23, "PBEsol": 0.13}, "agreement_between_methods": "The three methods agree on the sign. They span 0.10 eV, or 56% of their mean size.", "parts_in_r²SCAN_eV": {"initial_state": 0.34, "screening": -0.16}, "alignment_and_images_included_in_r²SCAN_eV": 0.18, "reference_sites_in_r²SCAN": [{"neighbours": "6 O at 1.86 to 1.97 Å", "Bader_charge_e": 2.51}]}, {"line": "O 1s", "atom": "O11", "which": "the O whose bonds the defect changes most, or one of several such, which is on or near a site of its own, 2.2 Å from the nearest part of the defect", "neighbours_in_r²SCAN": "3 Al at 1.78 to 1.91 Å", "Bader_charge_in_r²SCAN_e": -1.63, "against": "the line of O in the perfect crystal", "shift_eV": {"r²SCAN": -0.93, "HSE06": -0.92, "PBEsol": -0.9}, "agreement_between_methods": "The three methods agree on the sign. They span 0.03 eV, or 3% of their mean size.", "parts_in_r²SCAN_eV": {"initial_state": -0.88, "screening": -0.05}, "alignment_and_images_included_in_r²SCAN_eV": 0.18, "reference_sites_in_r²SCAN": [{"neighbours": "4 Al at 1.86 to 1.97 Å", "Bader_charge_e": -1.67}]}], "structure_in_r²SCAN": {"shape": "One Al lies between the sites, with 3 O at 1.82 to 1.84 Å. One Cl lies on a 4-fold site of O, with 3 Al at 2.12 to 2.30 Å, 1 Cl at 2.66 Å and 4 O at 2.67 to 2.72 Å. One Cl lies on a 4-fold site of O, with 3 Al at 2.12 to 2.28 Å, 3 O at 2.64 to 2.69 Å and 1 Cl at 2.66 Å. A 6-fold site of Al is empty, 1.30 Å from the Al, 1.94 Å from the Cl and 1.98 Å from the Cl.", "largest_force_eV_per_Å": 0.03, "triplet_above_the_closed_shell_at_this_structure_and_k_point_eV": 2.52, "nearest_and_most_shifted_atoms": {"columns": "atom, x, y and z (Å from the defect's middle), Bader charge (e), and initial-state shift (eV; Al 2p, Cl 2p and O 1s) from its own site in the perfect crystal, or for one of the defect's own atoms from its reference", "rows": ["Al1 0.351 -0.046 -1.591 +2.07 -1.72", "Cl2 -0.386 -1.299 0.941 -0.87 -1.07", "Cl3 -0.330 1.359 0.946 -0.87 -1.09", "O4 1.325 1.432 -1.166 -1.70 +0.10", "O5 1.171 -1.640 -1.212 -1.70 +0.08", "O6 -1.451 0.095 -1.223 -1.70 +0.14", "Al7 0.468 2.999 2.026 +2.49 +0.17", "Al8 0.481 -3.004 0.025 +2.49 +0.13", "Al9 -2.236 -1.401 1.996 +2.49 +0.30", "Al10 -2.269 1.373 0.030 +2.49 +0.24", "O11 1.924 0.012 1.251 -1.63 -0.88", "Al12 0.547 0.026 2.570 +2.49 +0.34", "Al13 0.376 -0.007 -3.987 +2.33 -0.88", "O14 2.328 -0.124 -3.383 -1.70 -0.80", "O15 -0.730 -1.670 -3.413 -1.71 -0.76", "O16 -0.522 1.733 -3.405 -1.71 -0.70", "O17 -3.534 -1.345 3.236 -1.67 +0.37"]}, "references": {"Cl_O(+1)": "One Cl lies on a 4-fold site of O, with 4 Al at 2.13 to 2.26 Å and 8 O at 2.66 to 2.76 Å."}, "primitive_cell_Å": ["-4.7596 0.0000 0.0000", "2.3798 -4.1219 0.0000", "-2.3798 1.3740 4.3321"], "supercell_matrix": [[-2, -3, -1], [0, 2, -1], [3, 0, -1]], "nearest_image_Å": 12.7}, "run_times": ["r²SCAN relaxation in VASP, with core levels and a triplet's single point, 2 runs (190 atoms): 534 to 736 s each on 16 vCPUs (AMD EPYC).", "r²SCAN relaxation of the perfect cell in VASP, with core levels and Bader charges (190 atoms): 284 s on 16 vCPUs (AMD EPYC).", "r²SCAN single point in VASP, and its Bader charges in critic2, 3 runs (190 atoms): 184 to 329 s each on 16 vCPUs (AMD EPYC, Intel Xeon).", "r²SCAN single points without a core hole and with each, in VASP, from a semilocal warm-up, 4 runs (190 atoms): 305 to 996 s each on 16 vCPUs (AMD EPYC, Intel Xeon).", "HSE06 single point without a core hole, in VASP, from a semilocal warm-up, 3 runs (190 atoms): 737 to 979 s each on 16 vCPUs (AMD EPYC, Intel Xeon).", "HSE06 single point with a core hole, in VASP, from a semilocal warm-up, 6 runs (190 atoms): 823 to 1,507 s each on 16 vCPUs (AMD EPYC, Intel Xeon).", "PBEsol single points without a core hole and with each, in VASP, from a semilocal warm-up, 4 runs (190 atoms): 177 to 570 s each on 16 vCPUs (AMD EPYC).", "PBEsol single point without a core hole, in VASP, from a semilocal warm-up (190 atoms): 63 s on 16 vCPUs (Intel Xeon)."]}